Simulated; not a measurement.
{"formula": "Sc2PtB6", "space_group": "Pbam", "property": "relaxed structure and formation energy", "method": {"name": "r²SCAN", "program": "dft", "known_error": "On alloys and other crystals with few anions or none in our tests, it missed measured formation enthalpies by 0.05 eV per atom and volumes by 1.5% on average. Its competing phases and elements may have used any of our builds. Put on one zero, their energies agreed within 0.13 meV per atom in nine of ten, but about one magnetic run in fifty ended in another state."}, "notes": ["A learned potential took the relaxation's first steps, and DFT finished it. No distortion of lower symmetry was looked for, except any that an order of spins or orbitals brings, so the crystal may be unstable against one.", "The values with spin–orbit coupling rest on a further run, with no atom moved. All the others leave it out.", "The hull is built from a list of measured and predicted phases of these elements, in the same method. Most of those were relaxed by a learned potential and then loosely by DFT, which in a few left the potential's cell as it was.", "In our tests the cohesive energies of 22 transition metals missed by 0.4 eV per atom on average, and a compound carries its elements' errors in proportion.", "The states at the Fermi level are averaged over about 0.1 eV.", "A label such as Sc1 counts that element's sites, in the structure's order.", "The formation energy is relative to hcp Sc (ferromagnetic in r²SCAN, unlike the real metal; the moments lower that metal by about 40 meV per Sc atom), fcc Pt and α-rhombohedral B.", "Our list of phases has no other structure of this formula, so none was compared."], "values": {"formation_energy_eV_per_atom": -0.67, "energy_above_hull_meV_per_atom": 14, "cohesive_energy_eV_per_atom": 6.32, "band_gap_eV": 0.0, "states_at_fermi_level_per_eV_per_atom": 0.26, "unenhanced_sommerfeld_coefficient_mJ_per_K2_per_mol_of_atoms": 0.62, "density_g_per_cm3": 6.61, "volume_Å3_per_atom": 9.77, "magnetic_order": "none", "formation_energy_with_spin_orbit_eV_per_atom": -0.67, "band_gap_with_spin_orbit_eV": 0.0, "states_at_fermi_level_with_spin_orbit_per_eV_per_atom": 0.26, "dimensions_of_bonding": 3, "is_polar": false, "nearest_neighbours_Å": {"B–B": 1.7, "Pt–B": 2.3, "Sc–B": 2.49}, "neighbours": {"Sc1": "12 B at 2.49 to 2.54 Å, 2 Pt at 2.78 and 2.80 Å and 6 Sc (1 at 2.99 and 5 at 3.38 to 3.49 Å)", "Sc2": "14 B at 2.61 to 2.72 Å, 3 Pt (1 at 3.01 and 2 at 3.08 Å) and 5 Sc at 3.38 to 3.49 Å", "Pt": "10 B at 2.30 to 2.35 Å and 5 Sc at 2.78 to 3.08 Å", "B1, B2, B4 and B5": "3 B at 1.70 to 1.90 Å, 2 Pt at 2.30 to 2.35 Å and 4 Sc at 2.51 to 2.72 Å", "B3": "3 B (1 at 1.73, 1 at 1.75 and 1 at 1.92 Å) and 6 Sc (4 at 2.49 and 2 at 2.72 Å)", "B6": "3 B (1 at 1.75, 1 at 1.80 and 1 at 1.90 Å), 2 Pt at 2.32 Å and 4 Sc (2 at 2.52 and 2 at 2.61 Å)"}, "shortest_distances_of_other_pairs_Å": {"Pt–Pt": 3.49}, "lowest_mixture_of_other_formulas": [{"formula": "ScB2", "space_group": "P6/mmm", "share_of_atoms": 0.469, "formation_energy_eV_per_atom": -0.903, "structure_is_from": "the Materials Project"}, {"formula": "ScB12", "space_group": "Fm-3m", "share_of_atoms": 0.373, "formation_energy_eV_per_atom": -0.227, "structure_is_from": "the Materials Project"}, {"formula": "Sc4Pt12B", "space_group": "Im-3m", "share_of_atoms": 0.157, "formation_energy_eV_per_atom": -1.115, "structure_is_from": "our own calculations"}], "energy_above_that_mixture_meV_per_atom": 14}, "structure": {"cell": {"a": 8.959, "b": 11.251, "c": 3.489}, "sites": [["Sc", "4g", 0.0536, 0.1258, 0], ["Sc", "4g", 0.1773, 0.415, 0], ["Pt", "4g", 0.1441, 0.6816, 0], ["B", "4h", 0.0191, 0.2879, 0.5], ["B", "4h", 0.0532, 0.5627, 0.5], ["B", "4h", 0.1018, 0.9732, 0.5], ["B", "4h", 0.1359, 0.8214, 0.5], ["B", "4h", 0.2, 0.2412, 0.5], ["B", "4h", 0.2472, 0.0769, 0.5]], "relaxed_in": "r²SCAN", "before_relaxation": {"source": "a calculated one from the Open Quantum Materials Database", "space_group": "Pbam", "cell": {"a": 8.968, "b": 11.249, "c": 3.493}, "sites": [["Sc", "4g", 0.0537, 0.1257, 0], ["Sc", "4g", 0.178, 0.4147, 0], ["Pt", "4g", 0.1436, 0.6809, 0], ["B", "4h", 0.0196, 0.2879, 0.5], ["B", "4h", 0.0533, 0.5625, 0.5], ["B", "4h", 0.1012, 0.9733, 0.5], ["B", "4h", 0.1354, 0.8215, 0.5], ["B", "4h", 0.2001, 0.2411, 0.5], ["B", "4h", 0.2468, 0.0765, 0.5]]}}, "notes_on_the_results": {"notes": ["No lower state came from starting with parallel or opposed spins."]}, "run_times": {"relaxation_and_ground_state": ["The learned potential PET-MAD, first guess at the structure, which DFT may not use (36 atoms): 11 s on 4 vCPUs (AMD EPYC).", "r²SCAN single point, 12 runs: from 9 s (36 atoms, 96 k-points, light settings) to 45 s (72 atoms, 54 k-points, spin-polarised, light settings) on 16 vCPUs (AMD EPYC), summing to 3.8 min.", "r²SCAN relaxation (36 atoms, 126 k-points, 8 steps): 28 s on 16 vCPUs (AMD EPYC).", "r²SCAN single point with band energies (36 atoms, 144 k-points, bands at 137 k-points): 33 s on 16 vCPUs (AMD EPYC).", "r²SCAN single point with density of states (36 atoms, 72 k-points, 576-point k-mesh for the density of states): 23 s on 16 vCPUs (AMD EPYC).", "r²SCAN+SOC single point with density of states (36 atoms, 72 k-points, 576-point k-mesh for the density of states): 95 s on 16 vCPUs (AMD EPYC).", "Together these used 1.8 vCPU-hours."]}}